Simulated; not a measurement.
{"subject": "A step of wet etching: the Si–O bond of Si(OH)₂F–OSi(OH)₃, attacked in water by OH⁻ with N(CH₃)₄⁺, with 3 further water molecules", "context": "The cluster is a free molecule that stands for one site of SiO₂, with no lattice to hold it. The etchant is met in concentrated TMAH. Clusters and etchants are crossed systematically, so this needn't be a workable etch, and one step's rate isn't a film's etch rate.", "cluster_smiles": "O[Si](O)(O)[O:2][Si:1](O)(O)F", "etchant_smiles": "[OH-:3].C[N+](C)(C)C", "numbered_atoms": "1 is the centre, 2 leaves it, and 3 or an atom like it attacks. Protons on N, O, S and halogens are free to move, so the names are of the starting forms.", "total_charge": 0, "method": {"search": "A learned potential (OrbMol-v2), with a correction for the solvent that we fitted to DFT, searched at random for the complexes, intermediates and saddles, with protons passing directly or by way of the other molecules. It kept only paths on which the named etchant breaks the named bond, though a water may bind the centre too, and which leave the cluster's other bonds whole. So an attack by another of the molecules, on another bond or on a capping group may be faster. Most of that search ran on a quicker network that we taught to copy the potential, which then refined the lowest. All structures are closed shells, so no path by way of radicals, or of the solid's own electrons and holes, was searched.", "structures_and_vibrations": "B3LYP-D4 in PySCF, in a C-PCM continuum of water with SMD's radii (but at least 2 Å for metals), then converged the lowest candidates, followed each saddle downhill to both its ends by relaxations in short steps, and gave the vibrations, by differences of its forces. Its basis is def2-SVP on H to F, and def2-TZVP on heavier atoms without the main groups' f functions, with diffuse functions on N, chalcogens and halogens. Every structure, vibration and energy here is from DFT or beyond. ", "energies": "Final energies are single points by PySCF, in the def2-TZVPD basis with density fitting, in SMD's continuum of water at 25 °C, with SMD18's radii for Br and I and at least 2 Å for each metal. Elements past Kr have def2's scalar-relativistic core potentials, and there is no other relativity, no spin–orbit coupling and no counterpoise correction. The second continuum is C-PCM, with 1.2 times the van der Waals radii (1.32 Å for H, and at least 2.4 Å for metals) and no surface tensions. The values in a vacuum are on the same structures. There most ions with two or more negative charges don't bind their last electrons, which only the basis holds in. CCSD(T) is a composite estimate of its basis limit in a vacuum, with ωB97M-V's solvation energy added: Hartree–Fock in quadruple zeta, MP2's correlation extrapolated from triple and quadruple zeta (both by PySCF), and Psi4's DLPNO-CCSD(T) less its local MP2 in triple zeta, with its normal cut-offs, but for a tight one on pairs and looser ones on triples. The bases are jun-cc-pV(n+d)Z for H, B to F and Al to Cl, cc-pwCVnZ for the d block, and aug-cc-pwCVnZ less its highest diffuse shell for the heavier p block, with core potentials from Cu on. The d block's outer cores and the heavier p block's d shells are correlated, and other cores are frozen. On 14 small reactions of ours, the local approximation was 0.014 eV (0.6% of their mean size) from canonical CCSD(T) on average, and at most 0.04 eV (3%), and bound every complex a little too weakly.", "charges_and_bond_orders": "Charges, Wiberg's bond orders (both in intrinsic atomic orbitals) and frontier levels are ωB97M-V's in SMD. Atoms are numbered by their lines in that point's own structure, and angles are in degrees.", "free_energies": "A free energy adds to each method's energy the zero-point and thermal terms of a rigid rotor and harmonic oscillator, with Grimme's free-rotor entropy for soft modes, at 1 mol/L. Each state is the lowest arrangement that was found for it, with no symmetry number or entropy of conformers, so values are for one bond. Changes of conformer and of hydrogen bonds, the moves of protons away from an intermediate's centre or within the reactants' and products' complexes, and a metal's uptake of water are all taken to be fast.", "barriers_and_rates": "The barrier is the largest rise in free energy along the path, from the separate reactants, their complex, or any intermediate that is reached before that rise's top. B3LYP-D4, with estimated thermal terms, judges which minima off the path are so reached. But where such a minimum seemed deep enough to raise the barrier, and its way in lay within about 30 kJ/mol of that top, ωB97M-V at 25 °C settles it for all methods. Every method's barrier is along the path that is lowest by ωB97M-V, which needn't be its own lowest. Rates are Eyring's, with no tunnelling or recrossing. The continuum is that of pure water at 25 °C at every temperature, which is a rough stand-in for a hot or concentrated bath, and its own entropy is counted in the energy. Bringing molecules together costs a gas's entropy here, so a barrier from the separate reactants probably grows too fast with temperature, by roughly 15 kJ/mol in 100 K, and these rates give no reliable activation energy."}, "known_errors": "These calculations missed their check against measurements, in every method. On 31 measured rates of molecules in water, ωB97M-V's barriers are 13 kJ/mol (17%) off on average, which is over a hundredfold in rate. It orders 49 of 53 clearly different pairs of molecules' rates rightly, but its differences are about as far off as the measured ones are large. Against 19 etch rates of Si, Ge and their compounds, each taken as one site's barrier, it's 27 kJ/mol (30%) off, and orders only 16 of 21 clear pairs rightly, so it doesn't predict selectivities. Its 22 activation energies are 30 kJ/mol (51%) too low on average. No molecule tested an oxidation, fluoride's attack on Si, or any bond of Si or Ge but Si–O, and nothing tested HfO₂, ZrO₂, a low-k film or any III–V compound but AlN. For Si–O bonds, ωB97M-V's barriers are 13 kJ/mol (19%) too high on average for four methylsiloxanes with H₃O⁺ and OH⁻, but 30 (30%) too low against six etch rates of silica. Water's own path also runs in such a bath, so a barrier above water's doesn't mean that this etchant slows the step. In our own tests, three new searches in place of the one, with an earlier and less thorough way of following them up, moved 102 barriers by 4 kJ/mol (6%) on average, 13 of them by over 10, and by at most 26. Converging and vibrating the structures again in a triple-zeta basis on every atom moved 21 smaller cases' barriers by 1.2 kJ/mol (1.4%) on average, and by at most 4. The forces leave out the grid's response. Adding it, on a finer grid, moved 34 structures' free energies by 0.3 kJ/mol on average (0.4% of a typical barrier), and by at most 3.", "separate_reactants": {"about": "The zero of every level is the cluster alone at 1 mol/L, and the etchant together with its waters at 1 mol/L, each in the continuum. That leaves out the coming together of C₄H₁₂N⁺ and OH⁻ from a dilute bath, whose free energy is +6 kJ/mol by ωB97M-V at 1 mol/L, from three waters round each.", "cluster": {"centre": "Si6", "centre's_charge": 2.04, "centre's_neighbours": [{"atoms": "Si6–O5", "group": "O(Si), which leaves", "length_ang": 1.609, "bond_order": 0.73, "charge": -1.03, "hydrogen_bonds_accepted": 0}, {"atoms": "Si6–O7", "group": "OH", "length_ang": 1.621, "bond_order": 0.78, "charge": -0.91, "hydrogen_bonds_accepted": 0, "angle_from_the_leaving_atom": 114}, {"atoms": "Si6–O8", "group": "OH", "length_ang": 1.618, "bond_order": 0.78, "charge": -0.91, "hydrogen_bonds_accepted": 0, "angle_from_the_leaving_atom": 109}, {"atoms": "Si6–F9", "group": "F", "length_ang": 1.608, "bond_order": 0.63, "charge": -0.58, "hydrogen_bonds_accepted": 0, "angle_from_the_leaving_atom": 106}], "highest_filled_eV": -11.588, "lowest_empty_eV": 0.46, "imaginary_modes_counted_as_real_per_cm": ["20i"]}, "etchant_with_its_waters": {"molecules": "C₄H₁₂N⁺ + OH⁻ + 3 H₂O", "highest_filled_eV": -9.823}}, "mechanism": "associative: the centre takes a new group, and the bond breaks afterwards", "lowest_path_found": [{"point": "the reactants' complex", "molecules": "Si₂H₄O₆F⁻ + C₄H₁₂N⁺ + 4 H₂O", "free_energy_at_25_C_kJ_per_mol": {"ωB97M-V": -47.1, "PBE0-D3(BJ)": -51.6, "r²SCAN-D4": -53.4, "LC-ωPBE-D3(BJ)": -44.6, "ωB97M-V in C-PCM": -55.4}, "energy_without_thermal_terms_by_ωB97M-V_kJ_per_mol": -134.3, "centre": "Si6", "centre's_charge": 1.93, "centre's_neighbours": [{"atoms": "Si6–O5", "group": "O(Si), which leaves", "length_ang": 1.642, "bond_order": 0.69, "charge": -1.03, "hydrogen_bonds_accepted": 0}, {"atoms": "Si6–O7", "group": "OH", "length_ang": 1.63, "bond_order": 0.77, "charge": -0.94, "hydrogen_bonds_accepted": 0, "angle_from_the_leaving_atom": 108}, {"atoms": "Si6–O8", "group": "O", "length_ang": 1.585, "bond_order": 0.94, "charge": -1.05, "hydrogen_bonds_accepted": 3, "angle_from_the_leaving_atom": 113}, {"atoms": "Si6–F9", "group": "F", "length_ang": 1.628, "bond_order": 0.59, "charge": -0.6, "hydrogen_bonds_accepted": 0, "angle_from_the_leaving_atom": 103}]}, {"point": "saddle 1", "what": "Between the two ends of its descents, Si6–O10 forms and H20 moves from O10 to O3.", "unstable_mode_per_cm": "654i", "that_mode_mostly_changes": ["O3–H20", "O10–H20"], "free_energy_at_25_C_kJ_per_mol": {"ωB97M-V": -8.9, "PBE0-D3(BJ)": -10.1, "r²SCAN-D4": -15.9, "LC-ωPBE-D3(BJ)": -6.0, "ωB97M-V in C-PCM": -20.5}, "energy_without_thermal_terms_by_ωB97M-V_kJ_per_mol": -95.4, "centre": "Si6", "centre's_charge": 1.91, "centre's_neighbours": [{"atoms": "Si6–O5", "group": "O(Si), which leaves", "length_ang": 1.664, "bond_order": 0.67, "charge": -1.03, "hydrogen_bonds_accepted": 0}, {"atoms": "Si6–O7", "group": "OH", "length_ang": 1.674, "bond_order": 0.71, "charge": -0.92, "hydrogen_bonds_accepted": 0, "angle_from_the_leaving_atom": 119}, {"atoms": "Si6–O8", "group": "OH", "length_ang": 1.663, "bond_order": 0.72, "charge": -0.93, "hydrogen_bonds_accepted": 0, "angle_from_the_leaving_atom": 118}, {"atoms": "Si6–F9", "group": "F", "length_ang": 1.693, "bond_order": 0.5, "charge": -0.65, "hydrogen_bonds_accepted": 0, "angle_from_the_leaving_atom": 93}, {"atoms": "Si6–O10", "group": "OH₂", "length_ang": 1.931, "bond_order": 0.41, "charge": -0.81, "hydrogen_bonds_accepted": 0, "angle_from_the_leaving_atom": 90}], "other_changing_bonds": [{"atoms": "O3–H20", "length_ang": 1.258, "bond_order": 0.38}, {"atoms": "O10–H20", "length_ang": 1.171, "bond_order": 0.46}]}, {"point": "intermediate 1", "what": "an adduct", "molecules": "Si₂H₆O₇F⁻ + C₄H₁₂N⁺ + 3 H₂O", "free_energy_at_25_C_kJ_per_mol": {"ωB97M-V": -45.9, "PBE0-D3(BJ)": -39.8, "r²SCAN-D4": -42.8, "LC-ωPBE-D3(BJ)": -41.6, "ωB97M-V in C-PCM": -61.9}, "energy_without_thermal_terms_by_ωB97M-V_kJ_per_mol": -136.6, "centre": "Si6", "centre's_charge": 1.9, "centre's_neighbours": [{"atoms": "Si6–O5", "group": "O(Si), which leaves", "length_ang": 1.743, "bond_order": 0.54, "charge": -1.03, "hydrogen_bonds_accepted": 1}, {"atoms": "Si6–O7", "group": "OH", "length_ang": 1.691, "bond_order": 0.67, "charge": -0.88, "hydrogen_bonds_accepted": 1, "angle_from_the_leaving_atom": 91}, {"atoms": "Si6–O8", "group": "OH", "length_ang": 1.675, "bond_order": 0.7, "charge": -0.92, "hydrogen_bonds_accepted": 0, "angle_from_the_leaving_atom": 90}, {"atoms": "Si6–F9", "group": "F", "length_ang": 1.762, "bond_order": 0.47, "charge": -0.67, "hydrogen_bonds_accepted": 0, "angle_from_the_leaving_atom": 180}, {"atoms": "Si6–O17", "group": "OH", "length_ang": 1.69, "bond_order": 0.67, "charge": -0.89, "hydrogen_bonds_accepted": 1, "angle_from_the_leaving_atom": 91}]}, {"point": "saddle 2", "what": "Between the two ends of its descents, Si6–O5 breaks.", "unstable_mode_per_cm": "91i", "that_mode_mostly_changes": ["O5–Si6"], "free_energy_at_25_C_kJ_per_mol": {"ωB97M-V": -4.0, "PBE0-D3(BJ)": -2.3, "r²SCAN-D4": -7.1, "LC-ωPBE-D3(BJ)": 3.0, "ωB97M-V in C-PCM": -14.0}, "energy_without_thermal_terms_by_ωB97M-V_kJ_per_mol": -96.4, "centre": "Si6", "centre's_charge": 1.95, "centre's_neighbours": [{"atoms": "Si6–O5", "group": "O(Si), which leaves", "length_ang": 2.39, "bond_order": 0.19, "charge": -1.06, "hydrogen_bonds_accepted": 1}, {"atoms": "Si6–O7", "group": "OH", "length_ang": 1.634, "bond_order": 0.77, "charge": -0.93, "hydrogen_bonds_accepted": 0, "angle_from_the_leaving_atom": 86}, {"atoms": "Si6–O8", "group": "OH", "length_ang": 1.636, "bond_order": 0.76, "charge": -0.92, "hydrogen_bonds_accepted": 0, "angle_from_the_leaving_atom": 84}, {"atoms": "Si6–F9", "group": "F", "length_ang": 1.641, "bond_order": 0.56, "charge": -0.62, "hydrogen_bonds_accepted": 0, "angle_from_the_leaving_atom": 174}, {"atoms": "Si6–O10", "group": "OH", "length_ang": 1.658, "bond_order": 0.7, "charge": -0.9, "hydrogen_bonds_accepted": 1, "angle_from_the_leaving_atom": 77}]}, {"point": "the products' complex", "molecules": "SiH₃O₄⁻ + SiH₃O₃F + C₄H₁₂N⁺ + 3 H₂O", "free_energy_at_25_C_kJ_per_mol": {"ωB97M-V": -30.7, "PBE0-D3(BJ)": -37.1, "r²SCAN-D4": -39.5, "LC-ωPBE-D3(BJ)": -27.2, "ωB97M-V in C-PCM": -40.2}, "energy_without_thermal_terms_by_ωB97M-V_kJ_per_mol": -112.7, "centre": "Si6", "centre's_charge": 1.98, "centre's_neighbours": [{"atoms": "Si6–O5", "group": "O(Si), which leaves", "length_ang": 3.515, "bond_order": 0, "charge": -1.06, "hydrogen_bonds_accepted": 2}, {"atoms": "Si6–O7", "group": "OH", "length_ang": 1.628, "bond_order": 0.76, "charge": -0.94, "hydrogen_bonds_accepted": 0}, {"atoms": "Si6–O8", "group": "OH", "length_ang": 1.613, "bond_order": 0.81, "charge": -0.98, "hydrogen_bonds_accepted": 0}, {"atoms": "Si6–F9", "group": "F", "length_ang": 1.618, "bond_order": 0.6, "charge": -0.6, "hydrogen_bonds_accepted": 0}, {"atoms": "Si6–O16", "group": "OH", "length_ang": 1.624, "bond_order": 0.78, "charge": -0.95, "hydrogen_bonds_accepted": 0}]}], "barrier": {"at_25_C_kJ_per_mol": {"ωB97M-V": 43.1, "PBE0-D3(BJ)": 49.3, "r²SCAN-D4": 46.3, "LC-ωPBE-D3(BJ)": 47.6, "ωB97M-V in C-PCM": 47.9}, "range_over_the_methods_kJ_per_mol": 6.2, "that_range_as_percent_of_ωB97M-V's_barrier": 14, "by_ωB97M-V_it_runs": "from the reactants' complex to saddle 2", "its_parts_by_ωB97M-V_kJ_per_mol": {"energy_in_a_vacuum": 41.3, "the_continuum": -3.3, "zero_point_energy": 2.3, "thermal_enthalpy": -3.0, "minus_T_times_entropy": 5.9}, "the_same_rise_by_the_structures'_B3LYP-D4_kJ_per_mol": 56.0}, "rates": [{"celsius": 25, "barrier_by_ωB97M-V_kJ_per_mol": 43.1, "log10_of_the_rate_per_second_with_1_mol_per_L_of_etchant_with_its_parts_together": {"ωB97M-V": 5.2, "PBE0-D3(BJ)": 4.2, "r²SCAN-D4": 4.7, "LC-ωPBE-D3(BJ)": 4.5, "ωB97M-V in C-PCM": 4.4}}, {"celsius": 80, "barrier_by_ωB97M-V_kJ_per_mol": 43.9, "log10_of_the_rate_per_second_with_1_mol_per_L_of_etchant_with_its_parts_together": {"ωB97M-V": 6.4, "PBE0-D3(BJ)": 5.5, "r²SCAN-D4": 5.9, "LC-ωPBE-D3(BJ)": 5.7, "ωB97M-V in C-PCM": 5.7}}], "net_reaction": {"about": "That bond's reaction with the neutral reagent, between separate molecules in the continuum with no explicit water, each at 1 mol/L but for water, which is pure. Against eight measured equilibria, ωB97M-V's net reactions are 28 kJ/mol (109%) too favourable for the four in which HF replaces a borate's OH, and 6 (47%) off on average for the rest.", "smiles": "O + O[Si](O)(O)O[Si](O)(O)F >> O[Si](O)(O)F + O[Si](O)(O)O", "free_energy_at_25_C_kJ_per_mol": {"ωB97M-V": 1.9, "PBE0-D3(BJ)": 2.2, "r²SCAN-D4": 1.5, "LC-ωPBE-D3(BJ)": 3.6, "CCSD(T)": 3.9, "ωB97M-V in C-PCM": 2.9}, "energy_without_thermal_terms_by_ωB97M-V_kJ_per_mol": 19.5}, "other_saddles_or_held_points": {"about": "These are the structures' own B3LYP-D4 energies, with no thermal terms, above the reactants' complex. None is on the paths above.", "list": [{"between": ["intermediate 1", "an adduct"], "is_a_saddle": true, "energy_kJ_per_mol": 51.9, "changing_bonds_ang": ["O–H 1.28", "O–H 1.15"]}, {"between": ["the reactants' complex", "an adduct"], "is_a_saddle": true, "energy_kJ_per_mol": 53.1, "changing_bonds_ang": ["Si–O 2.28"]}]}, "starts_in_the_search": 10093, "series": ["Si–OSi(OH)₃, with OH or F on the centre, in which what changes is the number of F groups on the centre", "M(OH)₂F–OM(OH)₃, in which what changes is the element M", "Si(OH)₂F–OSi(OH)₃ with each etchant"], "structures_ang": {"the separate cluster": ["O -1.373 -2.008 1.056", "Si -1.193 -0.834 -0.059", "O -0.459 -1.336 -1.431", "O -2.723 -0.322 -0.278", "O -0.245 0.373 0.488", "Si 1.176 1.127 0.499", "O 1.483 1.993 -0.837", "O 2.341 0.025 0.709", "F 1.125 2.130 1.755", "H -0.593 -2.498 1.358", "H -0.848 -2.066 -1.935", "H -2.898 0.391 -0.910", "H 0.929 2.752 -1.075", "H 3.277 0.275 0.660"], "the reactants' complex": ["O 3.441 1.729 0.956", "Si 2.904 0.471 0.059", "O 2.409 -0.712 1.068", "O 4.193 0.053 -0.849", "O 1.661 0.932 -0.898", "Si 0.698 0.430 -2.129", "O -0.818 0.958 -1.846", "O 0.857 -1.117 -2.435", "F 1.203 1.328 -3.389", "O -1.218 -2.598 -3.133", "C -2.533 1.577 1.315", "N -1.388 1.073 2.143", "C -0.194 1.955 1.929", "C -1.056 -0.330 1.733", "C -1.773 1.091 3.591", "O 3.433 -1.759 -2.710", "O -2.710 -0.945 -1.564", "O 0.941 -2.584 -0.197", "H 2.872 2.063 1.665", "H 1.845 -1.436 0.680", "H 4.019 -0.612 -1.568", "H -1.540 0.287 -1.719", "H -2.299 -1.612 -2.174", "H -1.386 -2.506 -4.083", "H -2.766 2.600 1.634", "H -3.395 0.920 1.477", "H -2.232 1.562 0.262", "H -0.461 2.976 2.225", "H 0.630 1.581 2.548", "H 0.078 1.919 0.869", "H -0.774 -0.326 0.676", "H -0.220 -0.684 2.347", "H -1.941 -0.957 1.889", "H -0.927 0.715 4.180", "H -2.009 2.123 3.876", "H -2.649 0.446 3.726", "H 3.720 -1.555 -3.613", "H 2.449 -1.572 -2.696", "H -0.404 -2.041 -2.950", "H -3.550 -0.701 -1.980", "H 0.853 -2.090 -1.061", "H 0.038 -2.653 0.147"], "saddle 1": ["O 1.755 1.577 -3.192", "Si 1.711 0.832 -1.722", "O 3.150 0.384 -1.144", "O 0.707 -0.432 -2.020", "O 1.051 1.858 -0.623", "Si 1.282 2.326 0.958", "O 2.410 3.518 1.282", "O 0.432 1.527 2.143", "F 0.077 3.512 0.865", "O 2.734 1.066 1.135", "C -1.861 -0.857 0.903", "N -2.809 -0.216 -0.065", "C -4.197 -0.246 0.498", "C -2.393 1.206 -0.299", "C -2.780 -0.966 -1.363", "O 1.472 -1.086 2.304", "O 3.728 -2.196 -0.870", "O 1.156 -2.369 -0.091", "H 2.220 2.424 -3.245", "H 3.060 0.707 0.069", "H 0.736 -1.159 -1.356", "H 3.292 3.160 1.457", "H 3.950 -2.581 -1.731", "H 3.569 -1.222 -1.046", "H -0.854 -0.825 0.477", "H -1.894 -0.298 1.845", "H -2.176 -1.895 1.062", "H -4.486 -1.291 0.658", "H -4.200 0.302 1.448", "H -4.874 0.231 -0.221", "H -3.082 1.654 -1.025", "H -1.368 1.211 -0.683", "H -2.440 1.742 0.655", "H -3.484 -0.489 -2.055", "H -3.077 -2.004 -1.170", "H -1.762 -0.926 -1.764", "H 1.887 -1.663 2.962", "H 1.319 -1.641 1.499", "H 2.098 -2.499 -0.380", "H 2.481 0.243 1.612", "H 0.731 -3.239 -0.140", "H 0.727 0.626 2.372"], "intermediate 1": ["O 2.920 -0.984 -0.151", "Si 1.954 -0.482 1.084", "O 1.012 -1.755 1.491", "O 2.841 -0.103 2.409", "O 1.095 0.806 0.592", "Si 1.108 1.950 -0.723", "O 2.223 2.924 0.092", "O -0.532 2.220 -0.512", "F 1.118 3.108 -2.051", "O 3.557 2.504 2.386", "C -2.897 -2.563 -1.754", "N -1.879 -1.490 -1.514", "C -0.505 -2.042 -1.751", "C -1.988 -1.004 -0.099", "C -2.125 -0.349 -2.455", "O -0.586 1.488 2.674", "O 1.680 0.770 -1.789", "O -0.845 -1.146 3.384", "H 2.677 -0.509 -0.978", "H 0.353 -1.613 2.216", "H 3.157 0.836 2.466", "H 2.475 3.719 -0.400", "H -0.884 2.876 -1.131", "H 3.050 2.724 1.560", "H -2.813 -2.897 -2.795", "H -3.894 -2.146 -1.565", "H -2.695 -3.394 -1.068", "H -0.327 -2.853 -1.037", "H -0.456 -2.418 -2.780", "H 0.221 -1.235 -1.607", "H -1.839 -1.856 0.573", "H -1.215 -0.248 0.069", "H -2.986 -0.573 0.042", "H -2.026 -0.719 -3.483", "H -1.384 0.432 -2.253", "H -3.137 0.033 -2.281", "H -0.049 1.998 3.298", "H 0.002 1.338 1.894", "H 1.854 1.100 -2.682", "H 3.119 3.002 3.093", "H -0.546 -1.283 4.295", "H -0.808 -0.167 3.242"], "saddle 2": ["O 1.186 -1.386 -1.947", "Si 1.195 -1.750 -0.347", "O 2.583 -2.604 0.049", "O -0.096 -2.760 -0.196", "O 1.211 -0.495 0.630", "Si 1.792 -0.450 2.948", "O 2.769 -1.718 2.620", "O 2.324 1.061 2.622", "F 2.028 -0.419 4.572", "O 0.153 -0.705 2.988", "C -1.620 1.484 0.291", "N -2.145 1.266 -1.096", "C -3.292 2.196 -1.351", "C -2.612 -0.152 -1.234", "C -1.055 1.531 -2.091", "O 2.587 0.874 -2.592", "O -0.626 -3.392 2.439", "O 1.966 1.828 -0.088", "H 1.731 -0.610 -2.232", "H 2.665 -3.524 -0.244", "H -0.309 -3.048 0.725", "H 2.802 -2.074 1.703", "H 2.271 1.404 1.706", "H -0.194 -0.580 2.087", "H -2.424 1.270 1.005", "H -0.772 0.809 0.447", "H -1.297 2.528 0.380", "H -4.075 1.995 -0.610", "H -3.669 2.014 -2.365", "H -2.932 3.227 -1.256", "H -3.425 -0.322 -0.518", "H -2.967 -0.304 -2.260", "H -1.771 -0.820 -1.017", "H -0.240 0.824 -1.911", "H -1.464 1.393 -3.099", "H -0.705 2.561 -1.957", "H 2.453 1.338 -1.729", "H 3.546 0.754 -2.669", "H -0.356 -2.539 2.841", "H -0.002 -4.044 2.793", "H 1.574 0.906 0.103", "H 1.209 2.430 -0.144"], "the products' complex": ["O 3.685 0.321 -2.515", "Si 2.247 0.370 -1.690", "O 2.113 -1.081 -0.862", "O 1.160 0.402 -2.918", "O 2.102 1.536 -0.627", "Si 2.222 0.118 2.587", "O 2.398 -1.296 1.798", "O 2.806 1.390 1.786", "F 3.128 -0.063 3.915", "O -0.031 2.945 -0.248", "C -1.542 -1.704 -1.517", "N -1.760 -1.538 -0.043", "C -3.195 -1.818 0.285", "C -1.421 -0.135 0.360", "C -0.882 -2.498 0.704", "O 0.700 0.324 3.116", "O -0.597 2.533 2.384", "O -1.115 1.852 -2.523", "H 4.485 0.184 -1.987", "H 2.234 -1.901 -1.363", "H 0.210 3.875 -0.374", "H 2.284 -1.276 0.813", "H 2.549 1.464 0.783", "H -0.832 2.335 -1.706", "H -1.785 -2.738 -1.789", "H -2.198 -1.003 -2.045", "H -0.493 -1.483 -1.739", "H -3.428 -2.845 -0.019", "H -3.823 -1.105 -0.262", "H -3.334 -1.698 1.366", "H -1.591 -0.033 1.437", "H -0.369 0.053 0.126", "H -2.063 0.554 -0.199", "H 0.161 -2.281 0.449", "H -1.149 -3.518 0.404", "H -1.048 -2.357 1.778", "H -0.431 2.693 1.418", "H 0.207 1.151 2.849", "H -1.555 2.416 2.461", "H 0.824 2.416 -0.406", "H -1.190 2.536 -3.205", "H 0.316 0.903 -2.783"]}, "run_times": ["search by a learned potential (OrbMol-v2) plus a model of solvation (42 atoms): 1,161 s on 32 vCPUs (AMD EPYC).", "convergence of saddles, with the descents to their ends, by B3LYP-D4 in C-PCM water, in PySCF, 4 runs (42 atoms): 1,503 to 1,790 s each on 16 vCPUs (AMD EPYC, Intel Xeon).", "relaxation of the lowest candidates by B3LYP-D4 in C-PCM water, in PySCF, 3 runs (42 atoms): 1,145 to 1,411 s each on 16 vCPUs (AMD EPYC, Intel Xeon).", "vibrations by B3LYP-D4 in C-PCM water, in PySCF, 10 runs (42 atoms): 916 to 1,494 s each on 32 vCPUs (AMD EPYC, Intel Xeon).", "search by a learned potential (OrbMol-v2) plus a model of solvation, 2 runs (14 to 28 atoms): 110 to 2,044 s each on 16 vCPUs (AMD EPYC, Intel Xeon).", "relaxation of the lowest candidates by B3LYP-D4 in C-PCM water, in PySCF, 2 runs (14 to 28 atoms): 283 to 419 s each on 8 vCPUs (AMD EPYC).", "vibrations by B3LYP-D4 in C-PCM water, in PySCF, 2 runs (14 to 28 atoms): 184 to 659 s each on 16 vCPUs (AMD EPYC).", "search by a learned potential (OrbMol-v2) plus a model of solvation, 3 runs (3 to 9 atoms): 10 to 208 s each on 4 vCPUs (AMD EPYC).", "relaxation of the lowest candidates by B3LYP-D4 in C-PCM water, in PySCF, 3 runs (3 to 9 atoms): 17 to 61 s each on 4 vCPUs (AMD EPYC).", "vibrations by B3LYP-D4 in C-PCM water, in PySCF, 3 runs (3 to 9 atoms): 7 to 67 s each on 4 vCPUs (AMD EPYC).", "def2-TZVPD single points in PySCF, in four functionals in SMD water, and in ωB97M-V also in C-PCM and a vacuum, 5 runs (42 atoms): 976 to 1,213 s each on 16 vCPUs (AMD EPYC, Intel Xeon).", "def2-TZVPD single points in PySCF, in four functionals in SMD water, and in ωB97M-V also in C-PCM and a vacuum, 5 runs (3 to 28 atoms): 18 to 758 s each on 4 vCPUs (AMD EPYC, Intel Xeon)."]}